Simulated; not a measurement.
{"formula": "Cd5TeS4", "space_group": "I-4m2", "property": "surface energy and band edges", "of": {"face": "(1 0 1)", "terminations": ["Cd, with S at 0.20 Å, Cd at 0.80 Å, S at 1.00 Å and Cd at 1.60 Å beneath it as cut", "S, with Cd at 0.20 Å, S at 0.80 Å, Cd at 1.00 Å and Te at 1.65 Å beneath it as cut"]}, "method": {"name": "r²SCAN+rVV10 on a slab", "program": "dft"}, "notes": ["The cut breaks 6.3 Cd–S (2.54 to 2.55 Å) and 1.6 Cd–Te (2.78 Å) bonds per nm², for the two new faces together.", "The slab's two sides differ, so its energy and stress are their means, and any pair of numbers is in the order of the terminations.", "The slab is bare and stoichiometric. A learned potential (PET-OMat) chose its cut.", "The values leave out spin–orbit coupling.", "The remaining notes are on the crystal's structure and ground state.", "Without spin–orbit coupling, a narrow gap in r²SCAN+rVV10 of a compound of Sb, Te, Hg or Tl can be too wide as well as too narrow.", "With spin–orbit coupling a gap in r²SCAN+rVV10 is usually too narrow, so it needn't be nearer the real one than the gap without."], "caution": "Some of these results are doubtful; see the notes after them.", "values": {"mean_surface_energy_J_per_m2": null, "ionisation_energy_eV": null, "electron_affinity_eV": null}, "structure": {"cell": {"a": 4.256, "c": 29.538}, "sites": [["Cd", "2a", 0, 0, 0], ["Cd", "4e", 0, 0, 0.1896], ["Cd", "4e", 0, 0, 0.4056], ["Te", "2c", 0, 0.5, 0.25], ["S", "4f", 0, 0.5, 0.0472], ["S", "4f", 0, 0.5, 0.6418]], "relaxed_in": "r²SCAN+rVV10", "starting_structure": "a calculated one from the Materials Project", "slab": {"atoms": 50, "thickness_A": 21.1, "surface_cell": {"a": 4.26, "b": 15.07, "gamma": 98.1}}}, "ground_state": {"method": "r²SCAN+rVV10", "program": "dft", "energy_above_hull_meV_per_atom": 23, "magnetic_order": "none"}, "notes_on_the_results": {"notes": ["As cut, the slab seems to have an electric field inside, from a polar cut or from charge that passes between its sides, and it wasn't relaxed. Another termination of this face needn't have one. Such a field tilts a slab's levels, and makes its energy depend on its thickness. So its figures are unreliable, and none is given as a value.", "The remaining notes are on the crystal's structure and ground state.", "Learned potentials relaxed some other structures of this formula and put them higher, and DFT didn't calculate them, so one may still be lower."], "on_the_method": {"known_error": "None applies, since it gives no value."}}, "run_times": {"this_property": ["The learned potential PET-OMat, first guess at the structure, which DFT may not use (10 atoms): 12 s on 4 vCPUs (AMD EPYC).", "The learned potential PET-OMat, screening and relaxations of candidate slabs, 4 runs (at most 128 atoms): from 34 s (1 face) to 8.9 min (14 faces) on 16 vCPUs, summing to 11 min.", "r²SCAN+rVV10 relaxation in a fixed cell, 5 runs (cell with vacuum): from 32 s (20 atoms, 16 k-points, 4 steps) to 3.6 min (80 atoms, 8 k-points, 5 steps) on 16 vCPUs, summing to 8.9 min.", "r²SCAN+rVV10 relaxation in a fixed cell (50 atoms, 6 k-points, cell with vacuum, 5 steps): 3.5 min on 4 vCPUs (Intel Xeon 6975P-C).", "r²SCAN+rVV10 single point, 9 runs: from 22 s (20 atoms, 9 k-points, cell with vacuum) to 4.8 min (50 atoms, 10 k-points, cell with vacuum) on 4 vCPUs, summing to 15 min.", "r²SCAN+rVV10 single point, 11 runs: from 25 s (50 atoms, 3 k-points, cell with vacuum) to 3.3 min (50 atoms, 52 k-points, cell with vacuum) on 16 vCPUs (AMD EPYC), summing to 15 min.", "r²SCAN+rVV10 single point with band energies, 3 runs (cell with vacuum): from 82 s (40 atoms, 25 k-points, bands at 20 k-points) to 4.8 min (80 atoms, 7 k-points, bands at 15 k-points) on 16 vCPUs (AMD EPYC), summing to 11 min.", "r²SCAN+rVV10 single point with band energies (10 atoms, 81 k-points, bands at 1 k-point): 15 s on 4 vCPUs (AMD EPYC).", "HSE06 single point with band energies (10 atoms, 81 k-points, bands at 1 k-point): 49 s on 16 vCPUs (AMD EPYC).", "HSE06 single point (50 atoms, 3 k-points, cell with vacuum): 46 min on 32 vCPUs (AMD EPYC).", "HSE06 single point, 2 runs (cell with vacuum): 7.8 min (20 atoms, 9 k-points) and 88 min (50 atoms, 4 k-points) on 16 vCPUs (AMD EPYC).", "Together these used 64 vCPU-hours.", "These runs were for 5 cuts of its faces together."]}}